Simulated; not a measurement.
{"formula": "AgScSnS4", "space_group": "Imma", "property": "lattice thermal conductivity", "of": {"temperature_K": 600}, "method": {"name": "the phonons' Boltzmann equation with three-phonon, four-phonon and isotope scattering, and wave-like tunnelling between branches, on forces from r²SCAN", "program": "The DFT code, phono3py 4.13 and FourPhonon 1.3, with our own scripts for the force constants", "known_error": "In our test of r²SCAN near 300 K on 7 crystals with such strongly damped phonons, it was typically a factor of 1.4 from the measured value, and mostly too low."}, "notes": ["The crystal is taken as perfectly ordered, and any mixing of its elements on one kind of site, as in a solid solution, would usually lower the conductivity, and greatly if their masses differ widely.", "The conductivity is a mean over directions, for the perfect lattice as it is at 0 K, whether or not that survives to this temperature.", "The force constants were fitted to the forces in 100 randomly displaced supercells, with Born charges found by perturbation theory with r²SCAN.", "The strongest bonds set the cubic forces' share, which says little of a loosely held atom.", "The carriers' medians are weighted by the heat that each mode carries, and that of the free path needn't be the product of the other two. These medians follow whichever modes still carry the heat, so more scattering can raise them.", "Branches are counted from the lowest at each wavevector.", "The phonons' mesh has 630 wavevectors, and a listed mode's share of the heat is that of all its equivalent wavevectors together. The modes nearest Γ also stand for the longer waves that the mesh misses, so their shares, and those of the lowest frequencies, depend on the mesh. The four-phonon rates are sampled at random, so the lifetime and share of a mode that is scattered mostly that way can be far off.", "Tunnelling between branches is in the conductivity, and is left out of the shares of the heat and of the medians.", "An element's sites are numbered in the order in which the structure lists them.", "Wavevectors q are in the reciprocal axes of the conventional cell.", "The values leave out spin–orbit coupling.", "The remaining notes are on the crystal's structure and ground state.", "r²SCAN puts Cu's and Ag's filled d levels too high, so such a compound's gap is typically 0.6 to 1.1 eV too narrow, and can close."], "caution": "Some of these results are doubtful; see the notes after them.", "values": {"conductivity_W_per_m_K": 1.2, "conductivity_by_axis_W_per_m_K": {"a": 1.2, "b": 1.1, "c": 1.1}, "isotopically_pure_conductivity_W_per_m_K": 1.2, "conductivity_in_100_nm_grains_W_per_m_K": 0.92, "conductivity_by_axis_within_one_100_nm_grain_W_per_m_K": {"a": 1.0, "b": 0.93, "c": 0.82}, "frequency_below_which_heat_is_carried_in_100_nm_grains_cm-1": {"50%": 41, "90%": 204}, "percent_of_heat_by_the_lowest_three_branches_in_100_nm_grains": 62, "lattice_thermal_diffusivity_mm2_per_s": 0.63, "isochoric_heat_capacity_MJ_per_m3_K": 1.82, "heat_carriers": {"median_free_path_nm": 23, "median_speed_km_per_s": 2.1, "median_lifetime_ps": 7.4, "percent_of_heat_capacity_that_carries_half_the_heat": 0.36}, "frequency_below_which_heat_is_carried_cm-1": {"50%": 33, "90%": 165}, "percent_of_heat_by_frequency_cm-1": {"0 to 25": 37, "25 to 50": 34, "50 to 75": 5, "75 to 100": 7, "100 to 125": 4, "125 to 150": 2, "150 to 175": 2, "175 to 200": 2, "200 to 225": 2, "225 to 250": 2, "over 250": 4}, "percent_of_heat_by_branch": {"1": 21, "2": 36, "3": 15, "4": 1, "5": 1, "6": 1, "7 to 42": 26}, "modes_that_carry_the_most_heat": [{"branch": 2, "at": "q = (0, 0, 1/5)", "equivalent_wavevectors": 2, "frequency_cm-1": 18, "speed_km_per_s": 2.7, "lifetime_ps": 76, "percent_of_heat": 5.5}, {"branch": 2, "at": "q = (0, 1/7, 0)", "equivalent_wavevectors": 2, "frequency_cm-1": 18, "speed_km_per_s": 2.8, "lifetime_ps": 61, "percent_of_heat": 4.7}, {"branch": 2, "at": "q = (1/9, 0, 1/5)", "equivalent_wavevectors": 4, "frequency_cm-1": 19, "speed_km_per_s": 2.5, "lifetime_ps": 45, "percent_of_heat": 4.2}, {"branch": 2, "at": "q = (1/9, 0, 0)", "equivalent_wavevectors": 2, "frequency_cm-1": 13, "speed_km_per_s": 2.6, "lifetime_ps": 63, "percent_of_heat": 2.9}, {"branch": 2, "at": "q = (1/9, 1/7, 0)", "equivalent_wavevectors": 4, "frequency_cm-1": 21, "speed_km_per_s": 2.5, "lifetime_ps": 29, "percent_of_heat": 2.8}, {"branch": 3, "at": "q = (0, 1/7, 0)", "equivalent_wavevectors": 2, "frequency_cm-1": 32, "speed_km_per_s": 4.9, "lifetime_ps": 11, "percent_of_heat": 2.6}, {"branch": 3, "at": "q = (0, 0, 1/5)", "equivalent_wavevectors": 2, "frequency_cm-1": 28, "speed_km_per_s": 4.5, "lifetime_ps": 12, "percent_of_heat": 2.4}, {"branch": 3, "at": "q = (1/9, 0, 0)", "equivalent_wavevectors": 2, "frequency_cm-1": 24, "speed_km_per_s": 4.5, "lifetime_ps": 15, "percent_of_heat": 2.2}], "heat_capacity_weighted_anharmonic_linewidth_percent_of_frequency": 6.4, "cubic_forces_at_classical_thermal_displacements_percent_of_harmonic": 29, "four_phonon_percent_of_heat_carrying_phonons_scattering": 18, "tunnelling_percent_of_conductivity": 26}, "structure": {"cell": {"a": 7.577, "b": 7.634, "c": 10.777}, "sites": [["Ag", "4e", 0, 0.25, 0.6343], ["Sc", "4c", 0.25, 0.25, 0.25], ["Sn", "4a", 0, 0, 0], ["S", "8h", 0, 0.0203, 0.2373], ["S", "8i", 0.2323, 0.25, 0.0065]], "relaxed_in": "r²SCAN", "starting_structure": "a calculated one from the Alexandria database"}, "ground_state": {"method": "r²SCAN", "program": "dft", "energy_above_hull_meV_per_atom": 0, "magnetic_order": "none"}, "notes_on_the_results": {"notes": ["The conductivity would be 18% higher without four-phonon scattering, and unchanged in the relaxation-time approximation.", "Our own correction for the longest sound waves, which phono3py's mesh samples poorly, gives 13% of the conductivity.", "The grains' walls are taken to scatter every phonon. The conductivity in grains includes 0.30 W/(m K) of tunnelling, which was calculated again with the walls' scattering added to the modes' widths. The values by axis within one grain include tunnelling.", "Tunnelling isn't calculated again for the mean values without four-phonon scattering and with one isotope of each element, but is held at 0.30 W/(m K).", "By the fitted force constants, the lowest optical mode at Γ is 62 cm⁻¹, with 62% of its kinetic energy on Sn, 22% on S (22% on S1) and 12% on Sc; and the lowest mode of the waves that double the cell, at q = (0, 1/2, 1/2), is 35 cm⁻¹, moving the atoms mostly along a, with 48% of its kinetic energy on Ag, 22% on S (13% on S1), 17% on Sn and 13% on Sc. Under 40 cm⁻¹ the fit can be off by tens of cm⁻¹, and can hide a weak instability. A mode can be low because its atoms are heavy, so these shares needn't show which atom is held most loosely.", "At 600 K its phonons are strongly damped. Heat then also shifts their frequencies, which is left out, and can change the value by a third or more.", "A separate calculation of its harmonic spectrum, by frozen waves, found no imaginary mode at its own wavevectors."]}, "run_times": {"this_property": ["Drawing of randomly displaced supercells: 2 s on 4 vCPUs (AMD EPYC).", "r²SCAN single point, 104 runs: from 15 s (42 atoms, 24 k-points) to 84 s (70 atoms, 36 k-points) on 16 vCPUs (AMD EPYC), summing to 66 min.", "r²SCAN DFPT permittivity and Born charges with their ground state (14 atoms, 5×5×5 k-mesh, further k-points of its own for the field's response): 72 s on 16 vCPUs (AMD EPYC).", "phono3py and FourPhonon, phonon Boltzmann transport with three-phonon scattering and randomly sampled four-phonon processes, after a fit of force constants to given forces (14 atoms, 630 three-phonon q-points): 7.1 min on 16 vCPUs (AMD EPYC).", "Together these used 20 vCPU-hours."]}}